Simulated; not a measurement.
{"formula": "ZnNiSnO(PO4)2", "space_group": "Pnma", "property": "magnetic ground state among collinear orders", "method": {"name": "r²SCAN+U (U = 2.4 eV on Ni)", "program": "dft", "known_error": "On oxides and halides with a U in our tests, it told rightly whether a magnet has a net moment or is an antiferromagnet in 158 of 184, missed measured ordered moments by 0.3 μB on average, and gave an order to 10 of 11 that really have none. Its competing phases and elements may have used any of our builds. Put on one zero, their energies agreed within 0.13 meV per atom in nine of ten, but about one magnetic run in fifty ended in another state."}, "notes": ["The moments are spins alone, and a site's is that within a sphere whose radius is about 0.4 of its atom's shortest bond.", "A label such as O2 counts that element's sites, in the structure's order.", "The values with spin–orbit coupling rest on a further run, with no atom moved and the spins started along c. All the others leave it out.", "In our tests on oxides of divalent Mn or Ni, the gap in r²SCAN with a U was mostly too narrow, by up to 1.8 eV."], "caution": "Some of these results are doubtful; see the notes after them.", "structure": {"cell": {"a": 14.498, "b": 6.316, "c": 7.518}, "sites": [["Zn", "4c", 0.1787, 0.25, 0.0331], ["Ni", "4a", 0, 0, 0], ["Sn", "4c", 0.1184, 0.25, 0.6376], ["P", "4c", 0.3083, 0.25, 0.6263], ["P", "4c", 0.4295, 0.25, 0.1457], ["O", "4c", 0.0006, 0.25, 0.5034], ["O", "4c", 0.0632, 0.25, 0.8789], ["O", "4c", 0.2342, 0.25, 0.4767], ["O", "4c", 0.2482, 0.25, 0.7987], ["O", "4c", 0.4766, 0.25, 0.3272], ["O", "8d", 0.1335, 0.5452, 0.1151], ["O", "8d", 0.1363, 0.5628, 0.6244]], "relaxed_in": "r²SCAN+U (U = 2.4 eV on Ni)", "starting_structure": "a calculated one from the Materials Project"}, "values": {"magnetic_order": "ferromagnetic", "kind_of_order_is_decided_in_this_method": false, "net_moment_μB_per_formula_unit": 2.0, "magnetisation_T": 0.14, "site_moments_μB": {"Ni": 1.73, "O2": 0.07, "O5": 0.05}, "with_spin_orbit": {"sizes_of_spin_moments_μB": {"Ni": 1.73}, "net_spin_moment_μB_per_formula_unit": 2.0}, "without_it_on_the_same_k_points": {"sizes_of_spin_moments_μB": {"Ni": 1.73}, "net_spin_moment_μB_per_formula_unit": 2.0}, "list_of_orders": [{"order": "spins opposed in none of the Ni–Ni pairs at 3.16 Å, none at 7.52 Å and all at 8.17 Å", "energy_meV_per_magnetic_atom": 0.0}, {"order": "spins opposed in none of the Ni–Ni pairs at 3.16 Å, none at 7.52 Å and half at 8.17 Å", "energy_meV_per_magnetic_atom": 0.0}, {"order": "spins opposed in none of the Ni–Ni pairs at 3.16 Å, all at 7.52 Å and half at 8.17 Å", "energy_meV_per_magnetic_atom": 0.0}, {"order": "parallel spins", "energy_meV_per_magnetic_atom": 0}, {"order": "spins opposed in all of the Ni–Ni pairs at 3.16 Å, none at 7.52 Å and all at 8.17 Å", "energy_meV_per_magnetic_atom": 0.6}]}, "ground_state": {"method": "r²SCAN+U", "program": "dft", "energy_above_hull_meV_per_atom": 68}, "notes_on_the_results": {"notes": ["By their coarse meshes of k-points, the list's energies can be several meV off.", "The lowest orders that were compared lie within 1 meV per magnetic atom of each other, so in this method the crystal would order only below about 10 K, if at all, unless other pairs of spins couple more strongly.", "The magnetic order is undecided, since the lowest states are too close to rank with confidence. One of them has opposed spins and no net moment, and the values are for another.", "This is the lowest state found from 14 collinear starts. The list's distances and energies, per Ni, are from rougher runs with fewer k-points, on the structure relaxed from parallel spins. With the full k-points, and relaxed only where that promised a gain, the best other state lies within 0.1 meV per Ni of it. In the rougher runs, an opposed order at +0.6 meV per Ni has a gap in r²SCAN+U that is 0.31 eV wider than parallel spins'. The list leaves out further states, from +0.2 up."]}}